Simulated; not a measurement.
{"formula": "Cd4ZnS5", "space_group": "R3m", "property": "Seebeck coefficient against doping and temperature", "of": {"carriers": "electrons"}, "method": {"name": "Boltzmann equation at a constant relaxation time, on HSE06's bands with spin–orbit coupling, as our own script fitted them to its levels and r²SCAN's", "program": "The DFT code and BoltzTraP2 26.3.1", "known_error": "In our only tests with gaps over 1 eV in r²SCAN, on three oxides and TiCoSb, whose gaps reach 2.2 eV, it fell short of all 14 measured coefficients, typically by a third. Our checks add no k-points between the lines that a note describes, so a value can occasionally be off by several times what they show, above all where many bands cross near an edge, as in a supercell."}, "notes": ["Each mass is that of one parabolic band with as many electrons and the same conductivity or Seebeck coefficient.", "The values without an axis are for grains of all orientations side by side.", "While one sign of carrier conducts, the coefficient depends on how the relaxation time changes with energy, and not on its length. The second set of values has scattering in proportion to the density of states, which in doped crystals missed measurements by more, nearly always falling short, and sometimes had the wrong sign.", "The highest power factor is sought among the dopings of 10¹⁷ to 10²¹ per cm³ that give the coefficient the carriers' own sign, and leave the Fermi level within 0.5 eV of the gap.", "Doping only moves the Fermi level in the static crystal's bands, which is crude at 10²¹ per cm³. Phonon drag and polarons are left out, and whether the crystal can be so doped or so heated isn't calculated.", "The remaining notes are on the crystal's structure and ground state.", "The gap in r²SCAN is typically 20 to 30% too narrow, by our tests."], "caution": "Some of these results are doubtful; see the notes after them.", "structure": {"cell": {"a": 4.078, "c": 50.371}, "sites": [["Cd", "3a", 0, 0, 0], ["Cd", "3a", 0, 0, 0.1963], ["Cd", "3a", 0, 0, 0.4019], ["Cd", "3a", 0, 0, 0.5981], ["Zn", "3a", 0, 0, 0.7988], ["S", "3a", 0, 0, 0.0503], ["S", "3a", 0, 0, 0.2465], ["S", "3a", 0, 0, 0.4524], ["S", "3a", 0, 0, 0.6484], ["S", "3a", 0, 0, 0.8449]], "relaxed_in": "r²SCAN", "starting_structure": "a calculated one from the Alexandria database"}, "values": {"net_doping_per_cm3": [1e+18, 1e+19, 1e+20, 1e+21], "seebeck_coefficient_microvolt_per_K": {"300 K": [-274, -107, -28, null], "600 K": [-364, -178, -55, null], "900 K": [-419, -228, -81, null]}, "seebeck_coefficient_with_scattering_by_density_of_states_microvolt_per_K": {"300 K": [-228, -72, -11, null], "600 K": [-312, -131, -24, null], "900 K": [-363, -174, -38, null]}, "seebeck_coefficient_by_axis_microvolt_per_K": {"a": {"300 K": [-274, -107, -28, null], "600 K": [-364, -178, -56, null], "900 K": [-419, -228, -82, null]}, "c": {"300 K": [-274, -107, -28, null], "600 K": [-364, -178, -54, null], "900 K": [-418, -228, -78, null]}}, "conductivity_over_relaxation_time_1e18_per_ohm_m_s": {"300 K": [0.15, 1.5, 12, null], "600 K": [0.14, 1.4, 11, null], "900 K": [0.14, 1.3, 11, null]}, "conductivity_over_relaxation_time_by_axis_1e18_per_ohm_m_s": {"a": {"300 K": [0.15, 1.4, 11, null], "600 K": [0.14, 1.4, 11, null], "900 K": [0.13, 1.3, 11, null]}, "c": {"300 K": [0.16, 1.5, 12, null], "600 K": [0.15, 1.4, 12, null], "900 K": [0.14, 1.3, 11, null]}}, "fermi_level_above_the_conduction_band_bottom_eV": {"300 K": [-0.01, 0.09, 0.38, null], "600 K": [-0.09, 0.06, 0.37, null], "900 K": [-0.18, 0.02, 0.35, null]}, "conductivity_mass_in_electron_masses": {"300 K": [0.19, 0.19, 0.24, null], "600 K": [0.2, 0.2, 0.25, null], "900 K": [0.21, 0.21, 0.26, null]}, "seebeck_mass_in_electron_masses": {"300 K": [0.18, 0.18, 0.2, null], "600 K": [0.18, 0.18, 0.2, null], "900 K": [0.19, 0.19, 0.2, null]}, "highest_power_factor_over_relaxation_time_1e10_W_per_m_K2_s": {"300 K": 1.7, "600 K": 4.6, "900 K": 8.3}, "doping_at_that_power_factor_per_cm3": {"300 K": 7e+18, "600 K": 2e+19, "900 K": 4e+19}, "seebeck_coefficient_at_that_power_factor_microvolt_per_K": {"300 K": -132, "600 K": -134, "900 K": -137}, "gap_of_these_bands_eV": 2.18}, "ground_state": {"method": "r²SCAN", "program": "dft", "energy_above_hull_meV_per_atom": 24, "magnetic_order": "none"}, "notes_on_the_results": {"notes": ["The bands are r²SCAN's, corrected by a fit to HSE06's own levels at 34 k-points. Near the edges the fit misses a point that is left out of it by about 3 meV, on average.", "The bands have a gap of 2.18 eV, against a gap of 1.60 eV in r²SCAN with spin–orbit coupling.", "The sums count the calculated bands' states within 1.2 eV of the band edges, with BoltzTraP2's limit on the Fermi function's argument (fd._FD_XMAX) set to 60. For the second set, our script finds the mean squared velocity at each energy in bins of 0.005 meV, on up to eight randomly shifted k-meshes.", "BoltzTraP2 interpolated the bands from 714 k-points that symmetry leaves distinct, and misses further points near the edges by about 1 meV. The crystal's lattice planes lie up to 16.8 Å apart, so each k-point near a band edge was put on a line of 16 across the zone, at right angles to those planes. As a check, the sums were repeated with lines of half as many, and with a Fourier series that is smoother from one line to the next, each time with other random shifts. That changes the given tables of Seebeck coefficients and conductivities by 2% or less, with a coefficient's size taken as at least 86 μV/K and at most 500.", "A null Seebeck coefficient at one doping is where the Fermi level would lie over 0.5 eV beyond the gap, which wasn't calculated."]}, "run_times": {"this_property": ["r²SCAN+SOC single point with band energies, 10 runs (10 atoms, 49 k-points): from 11 s (bands at 10 k-points) to 55 s (bands at 104 k-points) on 16 vCPUs, summing to 6.6 min.", "r²SCAN+SOC single point with band energies (10 atoms, 49 k-points, bands at 4 k-points): 17 s on 4 vCPUs (AMD EPYC 9R45).", "Gaussian-process model of a hybrid's correction to the bands, 3 runs: 1 s each on 4 vCPUs (Intel Xeon), summing to 3 s.", "HSE06+SOC single point with band energies, 2 runs (10 atoms, 16 k-points, light settings): 3.2 min (bands at 12 k-points) and 4.5 min (bands at 18 k-points) on 16 vCPUs (AMD EPYC).", "BoltzTraP2, band interpolation and Boltzmann transport, 3 runs (10 atoms, 28 bands): from 34 s (366 irreducible k-points) to 66 s (714 irreducible k-points) on 4 vCPUs (Intel Xeon), summing to 2.6 min.", "Together these used 4.0 vCPU-hours."]}}